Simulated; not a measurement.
{"formula": "B4C", "space_group": "R-3m", "property": "relaxed structure and ground state", "method": {"name": "BEEF-vdW", "program": "VASP 6.6.1", "in_general": "The crystal is relaxed with density functional theory in VASP, a plane-wave PAW code, using BEEF-vdW, a nonlocal van der Waals functional that was trained on molecules, solids and surfaces, with spin. DFT starts from a learned potential's guess (PET-MAD or PET-OMat) where that lies near the starting structure, and from the starting structure too where the guess goes far. A few collinear magnetic orders are tried wherever a moment survives, and the relaxation keeps the starting symmetry unless such an order lowers it. All this is at 0 K, for perfectly ordered crystals, without zero-point energy, spin–orbit coupling or a Hubbard U. VASP gives the energies, forces and stresses, and our own optimiser moves the atoms and the cell, with the stress corrected for the finite cutoff.", "caveats": ["This is the ideal B₁₂(CCC) structure that was first published. Real boron carbide has mostly B₁₁C icosahedra and C–B–C chains, and a model of that is calculated apart."]}, "values": {"volume_Å3_per_atom": 7.43, "density_g_per_cm3": 2.47, "formation_energy_eV_per_atom": -0.037, "band_gap_eV": 1.6, "least_direct_gap_eV": 1.64, "magnetic_order": "none"}, "structure": {"cell": {"a": 5.647, "c": 12.114}, "sites": [["B", "18h", 0.108, 0.892, 0.386], ["B", "18h", 0.1659, 0.8341, 0.1405], ["C", "3a", 0, 0, 0], ["C", "6c", 0, 0, 0.11]], "relaxed_in": "BEEF-vdW", "starting_structure": "a calculated one from the Materials Project", "before_relaxation": {"space_group": "R-3m", "cell": {"a": 5.634, "c": 12.077}, "sites": [["B", "18h", 0.108, 0.892, 0.3861], ["B", "18h", 0.1659, 0.8341, 0.1405], ["C", "3a", 0, 0, 0], ["C", "6c", 0, 0, 0.1099]]}}, "notes_on_the_results": {"notes": ["Relaxed B₄C: space group R-3m, 15 atoms in the primitive cell, 7.43 Å³ per atom, 2.47 g/cm³", "Neighbours: B1 has 6 B (1 at 1.71, 3 at 1.79 and 2 at 1.83 Å). B2 has 1 C at 1.66 Å and 5 B (2 at 1.76 and 3 at 1.79 Å). C1 has 2 C at 1.33 Å (180° apart). C2 has 1 C at 1.33 Å and 3 B at 1.66 Å.", "Formation energy: −0.037 eV per atom, from α-rhombohedral B (space group R-3m) and graphite (space group P6_3/mmc).", "Magnetism: no moments survive from a start with parallel spins.", "Band gap (BEEF-vdW): 1.60 eV, indirect, from a point near k = (0.33, 0, 0.29) to a point near k = (0.54, 0, 0.17). At their nearest, the two edges' k-points lie 0.28 Å⁻¹ apart. The least direct gap is 1.64 eV, at the zone-boundary point k = (0.5, 0, 0.5). Here k is in the reciprocal axes of the conventional cell."]}, "run_times": {"this_calculation": ["The learned potential PET-MAD, first guess at the structure, which DFT may not use (15 atoms): 11 s on 4 vCPUs (AMD EPYC).", "VASP, BEEF-vdW single point, 2 runs (15 atoms): 29 s (243 k-points) and 40 s (50 k-points, spin-polarised, light settings) on 32 vCPUs (AMD EPYC).", "The learned potential PET-OMat, finite-difference Hessian to precondition DFT's relaxation (15 atoms): 10 s on 4 vCPUs (AMD EPYC).", "VASP, BEEF-vdW relaxation (15 atoms, 50 k-points, 4 steps): 49 s on 32 vCPUs (AMD EPYC).", "VASP, BEEF-vdW single point with band energies (15 atoms, 80 k-points, bands at 109 k-points): 43 s on 32 vCPUs (AMD EPYC).", "Together these used 87 vCPU-minutes."]}}